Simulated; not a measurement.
{"formula": "Mg2Pd9Au", "space_group": "P4/mmm", "property": "Mössbauer parameters", "of": {"nucleus": "197Au"}, "method": {"name": "r²SCAN", "program": "dft", "known_error": "Those of linear gold(I) were 11 to 38% too small, and those of square-planar gold(III) up to 1.9 mm/s off, most of all where the measured one is near zero."}, "notes": ["Spin–orbit coupling is left out, which can move the gradients at and beside Au. In our tests it moved some heavy elements' by next to nothing, and Bi's in Bi₂Se₃ by over half."], "structure": {"cell": {"a": 3.937, "c": 11.825}, "sites": [["Mg", "2g", 0, 0, 0.3345], ["Pd", "1c", 0.5, 0.5, 0], ["Pd", "2e", 0, 0.5, 0.5], ["Pd", "2h", 0.5, 0.5, 0.3352], ["Pd", "4i", 0, 0.5, 0.17], ["Au", "1a", 0, 0, 0]], "relaxed_in": "r²SCAN", "starting_structure": "a calculated one from the Alexandria database"}, "values": {"sites": {"Au": {"isomer_shift_mm_per_s": null, "quadrupole_splitting_mm_per_s": 0.09, "Vzz_1e21_V_per_m2": 0.81, "asymmetry": 0, "Vzz_axis": "along c"}}}, "ground_state": {"method": "r²SCAN", "program": "dft", "energy_above_hull_meV_per_atom": 17, "magnetic_order": "none"}, "notes_on_the_results": {"notes": ["The parameters are for atoms at rest. Velocities are for the γ ray of 77.3 keV. The splitting has the sign of eQVzz, for the ground level's tabulated quadrupole moment Q of +547 mb (Stone, IAEA, INDC(NDS)-0833, 2021).", "At Au the isomer shift comes out as +1.09 mm/s.", "At Au, a coarser mesh of k-points changes the quadrupole splitting by 0.01 mm/s.", "By Löwdin's projections in the DFT code, Au's d orbitals hold 9.70 electrons, and dxy + dx²−y² − (dxz + dyz)/2 − dz² is 0.00, with z along the axis of Vzz. These counts move charge from anions to cations, so they compare only between sites with like neighbours, and to about 0.03 electron. A positive imbalance makes Vzz more positive, but uneven p orbitals, which aren't counted, often outweigh it.", "The isomer shift is against a source in Pt, from the density at the nucleus by a straight line that is fitted to the measured shifts of 12 sites. It misses those by nearly a fifth of their range, so the shift isn't given as a value."]}, "run_times": {"this_property": ["r²SCAN single point with electric field gradients (12 atoms, 1,014 k-points): 85 s on 4 vCPUs (Intel Xeon).", "r²SCAN single point with electric field gradients on a coarser k-mesh as a check (12 atoms, 486 k-points): 85 s on 4 vCPUs (Intel Xeon).", "r²SCAN single point (12 atoms, 486 k-points): 33 s on 4 vCPUs (AMD EPYC).", "Together these used 14 vCPU-minutes."]}}